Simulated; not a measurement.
{"formula": "CeVO4", "space_group": "I4_1/amd", "property": "relaxed structure and ground state", "method": {"name": "RPBE", "program": "dft", "in_general": "The crystal is relaxed with density functional theory in a plane-wave PAW code, using RPBE, a GGA functional, with spin. DFT starts from a learned potential's guess (PET-MAD or PET-OMat) where that lies near the starting structure, and from the starting structure too where the guess goes far. A few collinear magnetic orders are tried wherever a moment survives, and the relaxation keeps the starting symmetry unless such an order lowers it. All this is at 0 K, for perfectly ordered crystals, without zero-point energy, spin–orbit coupling, a Hubbard U or long-range dispersion forces.", "caveats": ["The ground state's runs didn't search the filling of the open d or f shell, so a state of lower energy, perhaps with a gap, may have been missed."]}, "notes": ["Ce's 4f electrons are in the valence. Functionals often place such levels poorly, and we haven't tested RPBE on them."], "values": {"volume_Å3_per_atom": 15.28, "density_g_per_cm3": 4.62, "formation_energy_eV_per_atom": -2.869, "band_gap_eV": 0.0, "magnetic_order": "ferromagnetic", "net_spin_moment_μB_per_formula_unit": 1.0, "largest_atomic_spin_moment_μB": 0.82}, "structure": {"origin_choice": 2, "cell": {"a": 7.503, "c": 6.514}, "sites": [["Ce", "4a", 0, 0.75, 0.125], ["V", "4b", 0, 0.25, 0.375], ["O", "16h", 0, 0.0715, 0.2048]], "relaxed_in": "RPBE", "starting_structure": "a measured one from the Crystallography Open Database", "before_relaxation": {"space_group": "I4_1/amd", "origin_choice": 2, "cell": {"a": 7.383, "c": 6.485}, "sites": [["Ce", "4a", 0, 0.75, 0.125], ["V", "4b", 0, 0.25, 0.375], ["O", "16h", 0, 0.0717, 0.2066]]}}, "measured": ["Measured at an unlisted temperature: a = 7.383 Å and c = 6.485 Å (Zeitschrift für Naturforschung B 45, 598, 1990; COD 7223689). The relaxed volume is 3.7% larger. In the measured cell, the relaxed fractional coordinates put every atom within 0.02 Å of its measured place."], "notes_on_the_results": {"notes": ["Relaxed CeVO₄: space group I4_1/amd, 12 atoms in the primitive cell, 15.28 Å³ per atom, 4.62 g/cm³", "Neighbours: Ce has 8 O (4 at 2.47 and 4 at 2.53 Å) [distorted CeO₈ triangular dodecahedron]. V has 4 O at 1.74 Å [VO₄ tetrahedron, angles 101 to 114°]. O has 1 V at 1.74 Å and 2 Ce at 2.47 and 2.53 Å. The shortest Ce–V distance is 3.26 Å.", "Formation energy: −2.869 eV per atom, from fcc Ce (space group Fm-3m), bcc V (space group Im-3m) and O₂ molecules.", "Magnetism: ferromagnetic, with a net moment of 1.00 μB per formula unit (μ₀M = 0.127 T). The moments within atomic spheres, whose radii are about 0.4 of each atom's shortest bond and so grow with it, are Ce 0.82, V 0.11 μB.", "This is the lowest state found from 13 collinear starts. On the structure relaxed from parallel spins, rougher runs with fewer k-points give the states these energies in meV per Ce, by the share of Ce–Ce pairs that are opposed: parallel, 0; half at 4.09 Å, +1.1; all at 4.09 Å, +4.2; 3/4 at 4.09 Å, +4.4. With each relaxed and with the full k-points, the best other state lies 9.8 meV per Ce higher. The list leaves out further states, from +7.9 up.", "Band gap (RPBE): none, so it is a metal. The density of states at the Fermi level, averaged over about 0.1 eV, is 0.69 per eV per atom. Its spin polarisation is 99%, in favour of the majority spin. It is a half-metal: the minority spin has a gap of 3.14 eV, with the Fermi level 3.07 eV above the gap's lower edge."]}, "run_times": {"this_calculation": ["RPBE single point, 18 runs: from 2 s (12 atoms, 5×5×5 k-mesh, light settings) to 1.7 min (12 atoms, 8×8×8 k-mesh, spin-polarised) on 4 vCPUs (AMD EPYC), summing to 8.6 min.", "RPBE single point, 3 runs (24 atoms, spin-polarised): from 32 s (256 k-points) to 43 s (64 k-points, light settings) on 16 vCPUs (AMD EPYC), summing to 1.9 min.", "RPBE relaxation, 5 runs (spin-polarised): from 21 s (12 atoms, 6×6×6 k-mesh, 7 steps) to 78 s (12 atoms, 6×6×6 k-mesh, 9 steps) on 16 vCPUs (AMD EPYC), summing to 3.8 min.", "RPBE single point with band energies (12 atoms, 8×8×8 k-mesh, bands at 146 k-points, spin-polarised): 34 s on 16 vCPUs (Intel Xeon).", "RPBE single point with band energies (12 atoms, 8×8×8 k-mesh, bands at 9 k-points, spin-polarised): 28 s on 4 vCPUs (AMD EPYC).", "Together these used 2.3 vCPU-hours."]}}